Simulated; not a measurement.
{"formula": "C35H30BrFN4O4", "space_group": "P1", "property": "spin–orbit splittings at the band edges", "method": {"name": "r²SCAN with spin–orbit coupling", "program": "dft", "known_error": "In our tests on 11 semiconductors with no atom heavier than tellurium, r²SCAN's split-off energies were typically 5% under the measured ones (in Carrier and Wei, arXiv:cond-mat/0403409), while its gaps are usually too narrow, and its spin splittings have had only one test against measurement (Sakano et al., arXiv:1205.3005)."}, "notes": ["The bands, and so the gap, were made self-consistent with spin–orbit coupling, with no atom moved.", "Coordinates of k are in the reciprocal axes of the conventional cell.", "The remaining notes are on the crystal's structure and ground state.", "In a crystal of molecules, the gap in r²SCAN+rVV10 was typically 35 to 45% narrower than by G₀W₀ in our tests."], "caution": "The crystal's structure or ground state is in some doubt; see the notes after the results.", "values": {"r²SCAN_gap_without_the_coupling_eV": 2.45, "r²SCAN_gap_with_the_coupling_eV": 2.45, "valence_top_at": "zone-boundary point k = (0.5, 0, −0.5)", "conduction_bottom_at": "zone-boundary point k = (0.5, 0, −0.5)", "valence_spin_splitting_meV": 0, "valence_spin_splitting_coefficient_α_eV_Å": "under 0.05", "conduction_spin_splitting_meV": 0, "conduction_spin_splitting_coefficient_α_eV_Å": "under 0.05"}, "structure": {"cell": {"a": 8.289, "b": 9.558, "c": 11.259, "alpha": 109.7, "beta": 95, "gamma": 111.38}, "sites": [["C", "1a", 0, 0, 0], ["C", "1a", -0.016, 0.4715, 0.4746], ["C", "1a", 0.0072, 0.9641, 0.1097], ["C", "1a", 0.0265, 0.4666, 0.8912], ["C", "1a", 0.0682, 0.3314, 0.8544], ["C", "1a", 0.1157, 0.2533, 0.5004], ["C", "1a", 0.138, 0.6116, 0.8839], ["C", "1a", 0.1351, 0.4706, 0.4301], ["C", "1a", 0.1826, 0.1367, 0.5129], ["C", "1a", 0.1859, 0.084, 0.6253], ["C", "1a", 0.1996, 0.3599, 0.4422], ["C", "1a", 0.2215, 0.3445, 0.8106], ["C", "1a", 0.2693, -0.0404, 0.5783], ["C", "1a", 0.2946, 0.6269, 0.8414], ["C", "1a", 0.2984, 0.7535, 0.2628], ["C", "1a", 0.2976, 0.2209, 0.7604], ["C", "1a", 0.3335, 0.4916, 0.8056], ["C", "1a", 0.3812, 0.6592, 0.196], ["C", "1a", 0.3873, 0.8717, 0.3875], ["C", "1a", 0.4416, 0.2186, 0.9568], ["C", "1a", 0.4783, 0.3264, 0.7388], ["C", "1a", 0.5171, 0.2448, 0.2317], ["C", "1a", 0.551, 0.685, 0.253], ["C", "1a", 0.5573, 0.8994, 0.4452], ["C", "1a", 0.5892, 0.0081, 0.1247], ["C", "1a", 0.5928, 0.1671, 0.123], ["C", "1a", 0.6397, 0.8066, 0.3766], ["C", "1a", 0.6285, 0.6087, 0.7494], ["C", "1a", 0.7576, 0.7334, 0.8777], ["C", "1a", 0.7653, 0.6978, 0.9876], ["C", "1a", 0.7787, 0.2791, 0.1233], ["C", "1a", 0.8761, 0.8853, 0.8845], ["C", "1a", 0.8902, 0.8128, 0.1027], ["C", "1a", 0.8986, 0.3676, 0.5328], ["C", "1a", 0.9663, 0.2598, 0.5465], ["H", "1a", -0.0192, 0.2176, 0.8585], ["H", "1a", 0.091, 0.1178, 0.0045], ["H", "1a", 0.102, 0.0532, 0.2005], ["H", "1a", 0.1039, 0.7156, 0.9127], ["H", "1a", 0.1663, 0.7352, 0.2195], ["H", "1a", 0.2013, 0.5548, 0.3871], ["H", "1a", 0.2914, 0.0168, 0.7954], ["H", "1a", 0.3176, 0.3575, 0.4086], ["H", "1a", 0.314, 0.5654, 0.0991], ["H", "1a", 0.3814, 0.7409, 0.8374], ["H", "1a", 0.3833, 0.1576, 0.2231], ["H", "1a", 0.4529, 0.9231, 0.1131], ["H", "1a", 0.5136, 0.3571, 0.2305], ["H", "1a", 0.5735, 0.668, 0.6998], ["H", "1a", 0.6124, 0.6094, 0.1997], ["H", "1a", 0.5996, 0.2734, 0.325], ["H", "1a", 0.6211, 0.9927, 0.5426], ["H", "1a", 0.643, -0.0489, 0.0467], ["H", "1a", 0.6698, 0.0318, 0.2172], ["H", "1a", 0.6733, 0.581, 0.9841], ["H", "1a", 0.6989, 0.5515, 0.6858], ["H", "1a", 0.7743, 0.8315, 0.4201], ["H", "1a", 0.7894, 0.3998, 0.134], ["H", "1a", 0.7815, 0.3689, 0.568], ["H", "1a", 0.8131, 0.2232, 0.0332], ["H", "1a", 0.8748, 0.2921, 0.2035], ["H", "1a", 0.8717, 0.9132, 0.7987], ["H", "1a", 0.8946, 0.7847, 0.1883], ["H", "1a", 0.9012, 0.1796, 0.5927], ["H", "1a", 0.9057, 0.4579, 0.9241], ["O", "1a", 0.2956, 0.8758, 0.6316], ["O", "1a", 0.4679, 0.1107, -0.0028], ["O", "1a", 0.5137, 0.3676, 0.0117], ["O", "1a", 0.5906, 0.2787, 0.7038], ["N", "1a", 0.2517, 0.067, 0.4255], ["N", "1a", 0.3044, -0.0365, 0.4635], ["N", "1a", 0.3161, 0.1366, 0.8419], ["N", "1a", 0.4816, 0.477, 0.7605], ["Br", "1a", 0.8865, 0.6152, 0.4537], ["F", "1a", 0.0153, 0.0021, 0.6382]], "relaxed_in": "r²SCAN+rVV10", "starting_structure": "a measured one from the Crystallography Open Database"}, "ground_state": {"method": "r²SCAN+rVV10", "program": "dft", "energy_above_hull_meV_per_atom": 239, "magnetic_order": "none"}, "notes_on_the_results": {"notes": ["Without the coupling, neither edge is a threefold level that lies clear of the other bands, so no split-off energy is given.", "Spins at the valence edge: the band's two branches lie within 1 meV of each other. Near the zone-boundary point k = (0.5, 0, −0.5) they have no splitting that is linear in k, or one with a coefficient under 0.05 eV Å. The fit gives about 0.010, which is too small to be resolved here.", "Spins at the conduction edge: the band's two branches lie within 1 meV of each other. Near the zone-boundary point k = (0.5, 0, −0.5) they have no splitting that is linear in k, or one with a coefficient under 0.05 eV Å. The fit gives about 0.009, which is too small to be resolved here.", "The remaining notes are on the crystal's structure and ground state.", "The crystal's relaxation moved far from the starting structure.", "Its volume ends 8% smaller than in the measured structure from which it began. The calculation leaves out thermal and zero-point expansion."]}, "run_times": {"this_property": ["r²SCAN single point, 2 runs (75 atoms): 25 s (18 k-points) and 70 s (60 k-points) on 16 vCPUs (Intel Xeon).", "r²SCAN single point with band energies, 3 runs (75 atoms, 18 k-points): from 57 s (bands at 15 k-points) to 93 s (bands at 69 k-points) on 16 vCPUs (Intel Xeon), summing to 3.6 min.", "r²SCAN+SOC single point with band energies (75 atoms, 18 k-points, with a search for the band edges over many further k-points): 6.3 min on 16 vCPUs (Intel Xeon).", "Together these used 3.1 vCPU-hours."]}}